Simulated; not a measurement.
{"formula": "Ca5Ti2N6", "space_group": "P-1", "property": "refractive index and optical absorption", "method": {"name": "r²SCAN by independent particles, moved to HSE06's gap, without excitons, local fields, phonons or spin–orbit coupling", "program": "dft", "known_error": "In our tests on 54 crystals with direct gaps over 1.2 eV, it missed the refractive index measured below the gap by 3% on average, while Abbe numbers were about a quarter too high, and absorption near the edge was often only half the measured."}, "notes": ["The onsets share the error of HSE06's gap. In our tests on 150 semiconductors to which it gave 1 to 4 eV, HSE06 missed the measured gap by 0.3 eV on average, and was up to about 1 eV too narrow in ionic ones.", "The remaining notes are on the crystal's structure and ground state.", "The gap in r²SCAN is typically 20 to 30% too narrow, by our tests."], "caution": "The crystal's structure or ground state is in some doubt; see the notes after the results.", "structure": {"cell": {"a": 6.005, "b": 8.882, "c": 8.777, "alpha": 108.3, "beta": 109.64, "gamma": 102.81}, "sites": [["Ca", "2i", -0.0624, 0.0141, 0.1731], ["Ca", "2i", 0.0436, 0.4226, 0.3174], ["Ca", "2i", 0.1923, 0.3974, 0.9569], ["Ca", "2i", 0.2049, 0.8843, 0.476], ["Ca", "2i", 0.3732, 0.8711, 0.1082], ["Ti", "2i", 0.4227, 0.2954, 0.6308], ["Ti", "2i", 0.5316, 0.7291, 0.7334], ["N", "2i", 0.2417, 0.1656, 0.714], ["N", "2i", 0.136, 0.2185, 0.0889], ["N", "2i", 0.3368, 0.837, 0.8136], ["N", "2i", 0.3092, 0.4865, 0.626], ["N", "2i", 0.2237, 0.6462, 0.2175], ["N", "2i", 0.3734, 0.1361, 0.3989]], "relaxed_in": "r²SCAN", "starting_structure": "a guess, made by putting other elements into another crystal's structure, and relaxing or resizing it with learned potentials"}, "values": {"refractive_index_at_long_wavelengths": 2.4, "electronic_permittivity": 5.74, "refractive_index_at_589_nm": 2.55, "refractive_index_at_589_nm_by_polarisation": {"at 52° from c": 2.47, "at 38° from c": 2.56, "at 21° from a": 2.6}, "birefringence_at_long_wavelengths": 0.11, "birefringence_at_589_nm": 0.13, "abbe_number": 12, "onset_of_direct_absorption_at_1_per_μm_eV": 3.28, "onset_above_band_gap_eV": 0.42, "onset_of_direct_absorption_at_10_per_μm_eV": 3.53, "direct_absorption_at_589_nm_per_μm": 0, "efficiency_of_an_ideal_solar_cell_0.5_μm_thick_by_direct_absorption_percent": 2.3}, "ground_state": {"method": "r²SCAN", "program": "dft", "energy_above_hull_meV_per_atom": 10, "magnetic_order": "none"}, "notes_on_the_results": {"notes": ["Every transition is moved up by 0.55 eV, which makes the least direct gap 3.03 eV, as in HSE06. The band gap in HSE06 is 2.87 eV, and without phonons nothing is absorbed between the two.", "The transition across r²SCAN's least direct gap, at Γ, is weak: its Kane energy 2|p|²/m is 0.05 eV, as a mean over polarisations. The first transition at that point whose mean Kane energy is 1 eV or more lies 1.45 eV higher.", "Some polarisation reaches 1 per μm at 3.25 eV, and at 3.36 eV all of them do, a spread of 0.12 eV. The first polarisation lies at 39° from c and the last at 11° from a, 82° apart.", "Up to 10 eV, the mean ε₂, smoothed, has a peak of 7.7 at 4.8 eV.", "Sunlight (AM1.5G) offers 2.6 mA/cm² above the band gap of 2.87 eV, of which a film 500 nm thick on a mirror, with no reflection at its front, absorbs 1.0 by direct transitions. With only the radiative loss of a perfect absorber with that gap, a film's efficiency would be 2.3%.", "The remaining notes are on the crystal's structure and ground state.", "The crystal's relaxation moved far from the starting structure."]}, "run_times": {"this_property": ["HSE06 single point with band energies (26 atoms, 36 k-points, bands at 7 k-points): 48 s on 32 vCPUs (AMD EPYC).", "r²SCAN single point with independent-particle optics, 2 runs (26 atoms, 60 k-points): 31 s (1 k-point for the optics, 108 empty bands) and 11 min (152 empty bands) on 16 vCPUs (AMD EPYC).", "Together these used 3.4 vCPU-hours."]}}